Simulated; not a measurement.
{"formula": "HfNiPdAl", "space_group": "P6_3mc", "property": "Bader charges", "method": {"name": "r²SCAN, with Bader's analysis of the density", "program": "our DFT code", "known_error": "In our tests on over 100 crystals, our DFT code's and VASP's mean charges of an element differed by 0.01 e in the median, and by about 0.3 e at most, in perchlorates, where our DFT code's match a calculation with all the electrons."}, "notes": ["A Bader charge is not an oxidation state: in a salt it's usually smaller, and in an alloy it also counts how the atoms share the space.", "Our own script averages the atoms' charges, and gives any maximum of the density on a bond between two like atoms of a non-metal or metalloid to those atoms.", "Electrons between the atoms, as in an electride, count as an atom's unless the density has a maximum there.", "The values leave out spin–orbit coupling."], "structure": {"cell": {"a": 4.161, "c": 8.293}, "sites": [["Hf", "2b", "1/3", "2/3", 0], ["Ni", "2b", "1/3", "2/3", 0.3353], ["Pd", "2b", "1/3", "2/3", 0.6639], ["Al", "2a", 0, 0, 0.2648]], "relaxed_in": "r²SCAN", "starting_structure": "a calculated one from the Open Quantum Materials Database"}, "values": {"mean_charges_e": {"Hf": 1.75, "Ni": -1.46, "Pd": -1.9, "Al": 1.61}, "mean_basin_volumes_Å3": {"Hf": 13.7, "Ni": 17.9, "Pd": 22.5, "Al": 8.1}}, "ground_state": {"method": "r²SCAN", "program": "our DFT code", "energy_above_hull_meV_per_atom": 31, "magnetic_order": "none"}, "run_times": {"this_property": ["Our DFT code, r²SCAN single point with Bader charges (8 atoms, 864 k-points): 50 s on 4 vCPUs (Intel Xeon)."]}}